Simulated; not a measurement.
{"property": "adsorption energy", "adsorbate": "SiMe3F", "adsorbate_name": "fluorotrimethylsilane", "adsorbate_formula": "C3H9FSi", "surface": "bare RuAl(110)", "series": ["Adsorption of trimethylsilyl compounds, Me3SiX, on bare RuAl(110), changing the group X", "Adsorption of SiMe3F on bare silicides and aluminides, changing the compound"], "definition": "The energy of the slab with one adsorbate, less those of the relaxed clean slab and the free adsorbate, so that a negative one means binding. It has no zero-point, thermal or spin–orbit term.", "method": "Plane-wave PAW DFT, with a dipole correction and Gaussian smearing of 0.2 eV, extrapolated to none. r²SCAN+rVV10 relaxed the slabs at a cutoff of 570 eV with a shifted 2×2 mesh, and their energies are single points with a Γ-centred 3×3 mesh. rev-vdW-DF2 and vdW-DF2 each relaxed the lowest structure and its references again, with no search of its own (so a looser form may be lower in it) and with the slab scaled to its own lattice, at 510 eV (570 for vdW-DF2). The free adsorbate is in a box, at Γ with 0.01 eV of smearing, relaxed from a conformer that the learned potential OrbMol chose. The DFT code's cutoffs are the middle of a smooth edge, and its single points have its search for lower electronic states. The slab's runs have no spin, though r²SCAN+rVV10 would lower the clean one's free energy at this smearing by 0.04 eV by making it magnetic, which is probably an artefact.", "slab": "The slab was cut from the bulk crystal, with 4 atomic layers. The lowest 2 are held at the bulk's places. Its cell has 32 Ru and 32 Al, and one adsorbate on one side, which is 1.00 per nm².", "search": "The learned potential PET-MAD with D3 and another learned potential proposed poses from 240 starts and 48 further moves. DFT took a few steps in 10 trials, and went on to relax 4. The search was for the whole molecule, and didn't look for its reactions, whose products may lie much lower. Starts were put in contact, so a barrier may lie between the gas and a structure here.", "known_errors": "Against 16 measured energies of NH₃ and small organic molecules on Cu, Ag, Au and Pt, r²SCAN+rVV10 failed our check. It missed them by 0.22 eV on average (31% of their mean), always binding too strongly, and changes between like cases by 0.22 eV (42%). The other methods' errors in the energies were 11% in rev-vdW-DF2, 34% in vdW-DF2 and 55% in RPBE (4 cases). None of those adsorbates had F or Si. Against the RPA on its own structures, on Cu, Ru, Mo and TiN, r²SCAN+rVV10 bound molecules more strongly by 0.42 eV on average (44%, in 38 cases), and atoms and radicals by 0.45 eV (12%, in 17). rev-vdW-DF2 did so by 21% and 13%. In 70 random cases, two searches that were at least as thorough as this one differed by over 0.05 eV in five (by up to 1.2 eV, or about 50%), and in a sixth only one of them found a minimum with the molecule whole. So a lower structure is missed in a few per cent or more. In 25 cases, 1.3 to 2 times the area moved the energy by 0.02 eV on average (1%), and 0.19 at most. On ten metallic faces two more held layers moved CO's and O's energies by 0.06 eV on average (2%), and by 0.13 at most.", "adsorption_energy_eV": {"r²SCAN+rVV10": -0.64, "rev-vdW-DF2": -0.5, "vdW-DF2": -0.42}, "agreement": "The 3 functionals agree on the sign. They span 0.22 eV, or 34% of r²SCAN+rVV10's value.", "lower_product_from_another_start": {"about": "So in r²SCAN+rVV10 the whole adsorbate is at best metastable. The barrier to this wasn't calculated and may be high, and other products may lie lower.", "binding": "It is split into C2H6FSi (bonded to the surface's Ru) and CH3 (bonded to the surface's Ru). Within the adsorbate 1 Si–C bond opened.", "energy_from_the_same_zero_eV": {"r²SCAN+rVV10": -1.11, "rev-vdW-DF2": -0.9, "vdW-DF2": 0.09}}, "log10_of_the_desorption_rate_per_s": {"about": "Only an estimate, which takes the binding energy for the barrier. Its prefactor of 1e16 per second is assumed, and could be off by two or three powers of ten. Each 0.1 eV of error in the energy is about another, and r²SCAN+rVV10 mostly binds too strongly, so the true rate is probably higher, and may lie outside the range. A reaction may come first.", "150 °C": {"r²SCAN+rVV10": 8, "range_over_the_functionals": [8, 11]}, "300 °C": {"r²SCAN+rVV10": 10, "range_over_the_functionals": [10, 12]}}, "in_r²SCAN+rVV10": {"geometry": {"about": "A bond here is a distance within 0.4 Å of the sum of two covalent radii, or 0.3 Å with H, and a partial one within about 0.7 Å.", "binding": "Its F is near enough to the surface's Ru for a long or partial bond.", "bonds_to_the_surface": {"adsorbate F (which had bonds to 1 Si) to surface Ru": {"ang": [2.45], "bond_index_ICOBI": [0.07]}}, "height_of_its_lowest_F_over_the_outermost_Al_and_Ru_ang": 2.51, "its_most_changed_bonds_free_and_adsorbed_ang": {"Si–F": [[1.61, 1.635]], "C–H": [[1.092, 1.113], [1.092, 1.094], [1.092, 1.094], [1.092, 1.091]]}, "largest_move_in_the_slab_but_for_H_ang": {"Ru": 0.06}, "shortest_distance_to_its_periodic_images_ang": 5.63}, "parts_of_the_energy_eV": {"straining_the_slab": 0.02, "straining_the_adsorbate": 0.03, "between_its_periodic_images_without_the_slab": 0.0, "joining_the_two_in_those_shapes": -0.69}, "rVV10's_term_within_the_whole_eV": -0.36, "bader_charges_e": {"net_on_the_adsorbate's_atoms": -0.04, "at_its_closest_bonds_before_and_after": {"adsorbate F (which had bonds to 1 Si)": [-0.88, -0.89], "surface Ru": [-1.84, -1.67]}}, "dipole_of_the_free_adsorbate_debye": 1.78, "work_function_clean_and_covered_eV": [4.82, 3.85], "d_band_centre_of_the_clean_site_from_the_fermi_level_eV": {"Ru": -0.92}, "other_relaxed_structures": [{"binding": "Its H is near enough to the surface's Ru for a long or partial bond.", "closest_bonds": ["adsorbate H (which had bonds to 1 C) to surface Ru, 2.10 Å"], "energy_from_the_same_zero_eV": -0.63}, {"binding": "Its H is near enough to the surface's Ru for a long or partial bond.", "closest_bonds": ["adsorbate H (which had bonds to 1 C) to surface Ru, 2.15 Å"], "energy_from_the_same_zero_eV": -0.6}], "structure": {"about": "In Å, from the slab's nearest atom, with z along the outward normal.", "cell_ang": [[11.907, 0.0, 0.0], [-5.954, 8.42, 0.0], [0.0, 0.0, 27.0]], "adsorbate": ["Si -1.92 -0.40 3.64", "C -2.02 -2.25 3.81", "H -3.06 -2.57 3.94", "H -1.45 -2.59 4.68", "H -1.63 -2.76 2.93", "C -0.24 0.18 3.12", "H 0.07 -0.32 2.18", "H -0.21 1.26 2.96", "H 0.53 -0.08 3.85", "C -2.51 0.48 5.16", "H -2.52 1.56 5.00", "H -1.86 0.28 6.02", "H -3.52 0.17 5.43", "F -2.98 0.03 2.47"], "nearest_atoms_of_the_slab": ["Ru 0.00 0.00 0.00", "Ru -2.99 0.00 0.03", "Al -1.50 -2.11 -0.07", "Al 1.48 -2.11 -0.04", "Al -1.50 2.11 -0.06", "Al 1.48 2.11 -0.04", "Ru -2.99 -4.21 -0.04", "Al -4.48 2.11 -0.04", "Al -4.48 -2.10 -0.05", "Ru 2.98 0.00 -0.03", "Ru -0.01 -4.21 -0.04"]}}, "as_the_other_functionals_relaxed_it": {"rev-vdW-DF2": {"lattice_longer_by_percent": 0.5, "binding": "Its H is near enough to the surface's Ru for a long or partial bond.", "distance_from_its_H_to_Ru_ang": 2.26}, "vdW-DF2": {"lattice_longer_by_percent": 2.7, "binding": "No atom of it is within bonding distance of the surface, and it has no ordinary hydrogen bond.", "distance_from_its_F_to_Ru_ang": 2.76}}, "orbital_levels_from_the_vacuum_eV": {"about": "An empty level within 1.2 eV of the vacuum is left out.", "r²SCAN+rVV10": {"free_adsorbate": {"highest_filled": -7.49}}}, "runs_below": "They are those on the slab with its adsorbate, and any that ran out of memory. The references' had like inputs, and are left out with their warnings. The first steps were stopped after six on purpose, which the DFT code can call a failure.", "run_times": ["relaxations with a learned potential, and not DFT (78 atoms): 21 s on one shared H100.", "search for poses with the learned potential PET-MAD-S 1.6.0 and D3 (78 atoms): 523 s on 16 vCPUs (Intel Xeon).", "r²SCAN+rVV10 first steps from several poses in the DFT code, 3 runs (78 atoms): 223 to 890 s each on 8 vCPUs (AMD EPYC, Intel Xeon).", "r²SCAN+rVV10 relaxation, 3 runs (78 atoms): 87 to 206 s each on 8 vCPUs (AMD EPYC, Intel Xeon).", "r²SCAN+rVV10 single point, 4 runs (78 atoms): 344 to 622 s each on 8 vCPUs (Intel Xeon).", "rev-vdW-DF2 relaxation, 2 runs (78 atoms): 132 to 173 s each on 8 vCPUs (AMD EPYC).", "rev-vdW-DF2 single point, 2 runs (78 atoms): 86 to 133 s each on 8 vCPUs (Intel Xeon).", "vdW-DF2 relaxation, 2 runs (78 atoms): 397 to 512 s each on 8 vCPUs (Intel Xeon).", "vdW-DF2 single point, 2 runs (78 atoms): 77 to 138 s each on 8 vCPUs (Intel Xeon)."]}